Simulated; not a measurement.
{"formula": "Cu6TaNbSe8", "space_group": "F-43m", "property": "piezoelectric response", "method": {"name": "r²SCAN, from the Berry phases and stresses of strained cells, the Born charges and the vibrations at Γ, at 0 K", "program": "dft", "known_error": "In our tests of r²SCAN on three crystals like wurtzite, d₃₃ was 2 to 20% from the measured one, and a soft crystal's coefficients, or those whose electrons' and atoms' parts largely cancel, can be much further off."}, "notes": ["The coefficients are the independent ones of one domain, in Voigt's notation, with x along a and y in the plane of a and b. e is for a held strain, and d for a free crystal. Both change sign in the inverted crystal.", "The values leave out spin–orbit coupling.", "The remaining notes are on the crystal's structure and ground state.", "r²SCAN puts Cu's and Ag's filled d levels too high, so such a compound's gap is typically 0.6 to 1.1 eV too narrow, and can close."], "values": {"largest_longitudinal_e_C_per_m2": 0.13, "largest_longitudinal_d_pC_per_N": 3.2, "largest_shear_d_pC_per_N": 5.6, "size_of_hydrostatic_d_pC_per_N": 0.0, "largest_longitudinal_g_mV_m_per_N": 51.1, "largest_thickness_coupling_k2_percent": 0.4, "largest_shear_thickness_coupling_k2_percent": 1.0, "largest_clamped_film_e31f_C_per_m2": 0.14, "largest_harvesting_figure_GPa": 0.31, "e_C_per_m2": {"e14": 0.11}, "d_pC_per_N": {"d14": 5.6}, "elastic_constants_GPa": {"C11": 81.3, "C12": 16.4, "C44": 20.4}}, "structure": {"cell": {"a": 11.33}, "sites": [["Cu", "24f", 0.2503, 0, 0], ["Ta", "4a", 0, 0, 0], ["Nb", "4b", 0.5, 0.5, 0.5], ["Se", "16e", 0.1245, 0.1245, 0.1245], ["Se", "16e", 0.6247, 0.6247, 0.6247]], "relaxed_in": "r²SCAN", "starting_structure": "a calculated one from the Materials Project"}, "ground_state": {"method": "r²SCAN", "program": "dft", "energy_above_hull_meV_per_atom": 0, "magnetic_order": "none"}, "notes_on_the_results": {"notes": ["The longitudinal e is largest in size along [111], at +0.13 C/m². Of that, −0.06 comes from the electrons with the atoms held, and +0.19 from the atoms' shifts, to which the vibration at 281 cm⁻¹ (59% Se and 35% Ta, by kinetic energy) gives +0.11.", "A plate's most nearly longitudinal thickness vibration has a coupling k² of up to 0.4%, with the plate's normal along [111]. Along it, the static permittivity with the cell held is 7.0, and the stiffness against stretching is 65 GPa. A shear thickness vibration's k² is up to 1.0%, with the normal along [110]. Its motion is along (x, y, z) = (0.00, 0.00, 1.00), with an e of 0.11 C/m² in size and a stiffness at zero field of 20.4 GPa. The static permittivity along that normal is 7.0.", "In a film that its substrate holds in the plane, the transverse coefficient e₃₁,f, which is the charge on its faces for a stretch in the plane, is up to 0.14 C/m² in size, with the film's normal along (x, y, z) = (0.39, 0.39, 0.83). With that normal, e₃₁,f is −0.14 C/m² for a stretch along (x, y, z) = (0.71, −0.71, 0.00), against −0.03 for one across that. Of the −0.14, +0.07 comes from the electrons with the atoms held, and −0.21 from the atoms' shifts, to which the vibration at 281 cm⁻¹ (59% Se and 35% Ta, by kinetic energy) gives −0.12. The harvesting figure e₃₁,f²/ε is up to 0.31 GPa, with the normal along (x, y, z) = (0.39, 0.39, 0.83), where the film's relative permittivity is 7.1.", "In size, the largest longitudinal d is 3.2 pC/N, along [111]. The largest voltage coefficient g of a plate with electrodes on its faces, which is d over the free crystal's permittivity, both along its normal, is 51.1 mV m/N, along [111]. The largest shear coefficient of any cut is 5.6 pC/N in size, with the field along [001], and the shear in the plane normal to the field. The crystal isn't polar, so an equal pressure on all sides gives no polarisation."]}, "run_times": {"this_property": ["r²SCAN DFPT Γ-point phonons, permittivity and Born charges with their ground state (16 atoms, 4×4×4 k-mesh, further k-points of its own for the field's response): 63 s on 16 vCPUs (AMD EPYC).", "r²SCAN single point with Berry-phase polarisation, 3 runs (16 atoms, 4×4×4 k-mesh): 24 to 45 s each on 4 vCPUs (Intel Xeon), summing to 1.9 min.", "Together these used 24 vCPU-minutes."]}}